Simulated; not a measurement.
{"formula": "GaN", "space_group": "F-43m", "property": "surface energy and band edges", "of": {"face": "(1 1 1)", "terminations": ["N, with Ga at 0.65 Å beneath it as cut", "Ga, with N at 0.65 Å beneath it as cut"]}, "method": {"name": "r²SCAN on a slab", "program": "dft"}, "notes": ["The cut breaks 11.4 Ga–N (1.95 Å) bonds per nm², for the two new faces together.", "The slab's two sides differ, so its energy and stress are their means, and any pair of numbers is in the order of the terminations.", "The slab is bare and stoichiometric. A learned potential (PET-OMat) chose its cut.", "The remaining notes are on the crystal's structure and ground state.", "The gap in r²SCAN is typically 20 to 30% too narrow, by our tests."], "caution": "Some of these results are doubtful; see the notes after them.", "structure": {"cell": {"a": 4.498}, "sites": [["Ga", "4a", 0, 0, 0], ["N", "4c", 0.25, 0.25, 0.25]], "relaxed_in": "r²SCAN", "starting_structure": "a calculated one from the Open Quantum Materials Database", "slab": {"atoms": 16, "thickness_A": 20.8, "surface_cell": {"a": 3.18, "b": 3.18, "gamma": 120.0}}}, "values": {"mean_surface_energy_J_per_m2": null, "ionisation_energy_eV": null, "electron_affinity_eV": null}, "ground_state": {"method": "r²SCAN", "program": "dft", "energy_above_hull_meV_per_atom": 7, "magnetic_order": "none"}, "notes_on_the_results": {"notes": ["As cut, the slab has an electric field inside, from a polar cut or from charge that passes between its sides, and it wasn't relaxed. Another termination of this face needn't have one. Such a field tilts a slab's levels, and makes its energy depend on its thickness. So its figures are unreliable, and none is given as a value.", "The remaining notes are on the crystal's structure and ground state.", "The crystal lies 7 meV per atom above another structure of this formula, one from the Materials Project in space group P6_3mc."], "on_the_method": {"known_error": "None applies, since it gives no value."}}, "run_times": {"this_property": ["The learned potential PET-OMat, first guess at the structure, which DFT may not use (2 atoms): 5 s on 4 vCPUs (AMD EPYC).", "The learned potential PET-OMat, screening and relaxations of candidate slabs, 5 runs (at most 128 atoms): from 23 s to 88 s (both of those: 1 face) on 16 vCPUs, summing to 4.5 min.", "r²SCAN relaxation in a fixed cell, 2 runs (24 k-points, cell with vacuum, 4 steps): 28 s (20 atoms) and 68 s (28 atoms) on 16 vCPUs (Intel Xeon).", "r²SCAN single point, 12 runs: from 4 s (2 atoms, 504 k-points) to 75 s (16 atoms, 289 k-points, cell with vacuum) on 4 vCPUs, summing to 4.4 min.", "r²SCAN single point, 12 runs: from 14 s (4 atoms, 4,320 k-points) to 8.7 min (84 atoms, 63 k-points, cell with vacuum) on 16 vCPUs, summing to 25 min.", "r²SCAN single point with band energies (28 atoms, 35 k-points, bands at 44 k-points, cell with vacuum): 38 s on 16 vCPUs (AMD EPYC).", "r²SCAN single point with band energies (2 atoms, 7×7×7 k-mesh, bands at 1 k-point): 2 s on 4 vCPUs (AMD EPYC).", "HSE06 single point, 2 runs: 2 s (2 atoms, 7×7×7 k-mesh) and 61 s (20 atoms, 12 k-points, cell with vacuum) on 16 vCPUs (AMD EPYC).", "Together these used 9.0 vCPU-hours.", "These runs were for 6 cuts of its faces together."]}}